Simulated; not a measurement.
{"subject": "Diffusion of Pt along the Σ9 (114)[1-10] symmetric tilt boundary of Mo (bcc)", "series": ["Solutes and the host's own atoms diffusing along the Σ9 (114)[1-10] symmetric tilt boundary of Mo (bcc), in which the moving element changes", "Diffusion of Pt along grain boundaries of Mo (bcc), in which the boundary changes", "Diffusion of Pt along the Σ9 (114)[1-10] symmetric tilt boundary of metals, in which the host changes"], "method": "Plane-wave PAW r²SCAN, at a cutoff of 570 eV, with no spin–orbit coupling, zero-point energy, tunnelling or entropy. The periodic cell has 144 sites and one defect, 8.9 Å from its images. Its size is fixed, as are the atoms at its second boundary, 13.6 Å away. The perfect crystal's cell has 128 sites, and meshes that are about as dense. A learned potential proposed the defect's forms and the hops between them, some of several atoms at once, within about 4.5 Å of the boundary. An optimiser of ours then relaxed on r²SCAN's forces the forms that might be lowest, and the forms and saddles of the lowest routes, aiming at 0.03 eV/Å, on 5 k-points and with a Gaussian smearing of 0.25 eV. Those runs had no spin. It passed by those of the host's hops that the potential, corrected by the case's DFT results, put about 0.3 eV or more under their route's top. Hops in which atoms pass from site to site in a ring round the cell were left out. Each relaxed hop was traced from end to end, in steps that move no atom by more than about 1 Å, so a short one may have no points but its ends and its top. No frequencies were calculated. Each energy is a single point on 24 k-points, with a search for lower electronic states, extrapolated from a smearing of 0.15 eV. There the program solves a few k-points and interpolates to the rest, and the search's trials take a coarser mesh. The other methods are such single points on r²SCAN's deciding structures, on 24 k-points, scaled to their own volume of Mo: PBEsol (330 eV, lengths × 0.9932) and RPBE (330 eV, lengths × 1.008). Lengths, charges and moments are r²SCAN's. A route is a chain of hops that carries Pt on without end, at least partly along the named direction, and its migration barrier is its highest point over that defect's lowest form. A guest and its vacancy or extra atom travel together, within about half the cell's width, so routes on which they part are left out. Each activation energy counts from the lowest state in its own cell, so where the boundary binds the mover it can have a higher one than the crystal and still carry more. An activation energy adds the cost of forming that defect from the lowest state of Pt in the same cell, with the host's atoms taken from or given to the perfect crystal.", "known_errors": "In random cases without a gap, a second search, twice as hard and on another potential, changed the easiest direction's value by 0.03 eV on average (2% of the mean value), and by over 0.1 eV in 4 of 32, and the other direction's by 0.02 eV on average (1% of the mean value), and by over 0.1 eV in 3 of 32. In tests, mostly of metals' grain boundaries, a new search in a cell of about twice the area changed the easiest direction's value by 0.15 eV on average (8% of the mean value), and by over 0.1 eV in 7 of 12, and the other direction's by 0.13 eV on average (6% of the mean value), and by over 0.1 eV in 3 of 11. One ordered boundary or interface at 0 K isn't a real one, which is more disordered and has many routes.", "lab_check": "This sort missed its lab check, of activation energies in metals. Differences between guests in one metal were off by 0.41 eV, or 148% of their measured size. Differences between metals' self-diffusion were off by 0.50 eV, or 54% of their measured size. Most guests' measurements are of the triple product, which includes segregation, and were compared with the route's top over the guest in the perfect crystal. The median of three of our higher-energy boundaries stood for a polycrystal. Each was taken in its easiest direction, though a real polycrystal needs the harder ones too.", "clean_boundary": {"method": "r²SCAN", "crystal": "bcc", "sigma": 9, "disorientation_deg": 38.94, "energy_J_m2": 2.092, "excess_volume_A": 0.28, "work_of_separation_J_m2": 4.62, "roomiest_hole_radius_A": 2.16, "roomiest_hole_radius_in_the_bulk_A": 1.76, "repeat_in_coincidence_cells": 1, "found_by": "A search of 4,079 trials on interatomic potentials, ranked by the learned PET-MAD, varied the grains' slide, the boundary's number of atoms and its repeat, at the crystal's composition. r²SCAN relaxed the lowest candidates, and this is the lowest of those that ended soundly, or the simplest that ties with it."}, "in_the_perfect_crystal": [{"defect": "Pt on a site", "searched": {"PET-MAD": {"starts": 5, "forms": 1}, "r²SCAN": {"forms": 1}}, "forms": [{"form": "A", "Pt": {"neighbours_A": {"Mo": [2.78, 2.78, 2.78, 2.78, 2.78, 2.78, 2.79, 2.79, 3.1, 3.1, 3.1, 3.1, 3.1, 3.1]}, "next_atom_beyond_those_A": 4.46, "Voronoi_volume_A3": 16.1, "from_the_nearest_Mo_site_A": 0.0, "Bader_charge_e": -1.36}, "over_the_lowest_form_eV": {"r²SCAN": 0.0}}], "lowest_form_over_the_lowest_state_of_Pt_here_eV": {"r²SCAN": 0.0, "PBEsol": 0.0, "RPBE": 0.0}}, {"defect": "Pt in place of Mo, with one Mo vacancy", "searched": {"PET-MAD": {"starts": 25, "forms": 5, "paths": 10}, "r²SCAN": {"forms": 3, "paths": 3}}, "forms": [{"form": "A", "Pt": {"neighbours_A": {"Mo": [2.73, 2.73, 2.73, 2.8, 2.8, 2.8, 2.85, 3.01, 3.01, 3.01, 3.19, 3.19, 3.19]}, "next_atom_beyond_those_A": 4.34, "Voronoi_volume_A3": 17.5, "from_the_nearest_Mo_site_A": 0.13, "Bader_charge_e": -1.3}, "emptiest_Mo_site_before_it_was_emptied": {"neighbours_A": {"Mo": [2.73, 2.73, 2.73, 2.73, 2.73, 2.73, 2.73, 2.73, 3.15, 3.15, 3.15, 3.15, 3.15, 3.15]}, "next_atom_beyond_those_A": 4.46, "Voronoi_volume_A3": 15.6}, "nearest_atom_to_that_site_now_A": 2.6, "Pt_to_that_A": 2.6, "over_the_lowest_form_eV": {"r²SCAN": 0.0}}, {"form": "B", "Pt": {"neighbours_A": {"Mo": [2.75, 2.75, 2.75, 2.75, 2.8, 2.8, 2.8, 2.8, 3.09, 3.09, 3.1, 3.1, 3.16]}, "next_atom_beyond_those_A": 4.4, "Voronoi_volume_A3": 16.4, "from_the_nearest_Mo_site_A": 0.04, "Bader_charge_e": -1.41}, "emptiest_Mo_site_before_it_was_emptied": {"neighbours_A": {"Mo": [2.73, 2.73, 2.73, 2.73, 2.73, 2.73, 2.73, 2.73, 3.15, 3.15, 3.15, 3.15, 3.15, 3.15]}, "next_atom_beyond_those_A": 4.46, "Voronoi_volume_A3": 15.6}, "nearest_atom_to_that_site_now_A": 2.71, "Pt_to_that_A": 3.11, "over_the_lowest_form_eV": {"r²SCAN": 0.5}}], "lowest_form_over_the_lowest_state_of_Pt_here_eV": {"r²SCAN": 2.43, "PBEsol": 2.38, "RPBE": 2.18}, "main_hops": [{"hop": 1, "between_forms": ["A", "A"], "atoms_that_move_A": [["Pt", 2.48]], "Pt_at_the_top": {"neighbours_A": {"Mo": [2.68, 2.68, 2.68, 2.68, 2.68, 2.68]}, "next_atom_beyond_those_A": 3.35, "Voronoi_volume_A3": 19.3, "Bader_charge_e": -1.11}, "top_over_its_two_ends_eV": {"r²SCAN": [0.9, 0.9]}, "top_over_the_lowest_form_eV": {"r²SCAN": 0.9}}, {"hop": 2, "between_forms": ["A", "B"], "atoms_that_move_A": [["Mo", 2.66]], "Mo_at_the_top": {"neighbours_A": {"Mo": [2.64, 2.64, 2.66, 2.66, 2.72], "Pt": [2.67]}, "next_atom_beyond_those_A": 3.26, "Voronoi_volume_A3": 19.2, "Bader_charge_e": 0.26}, "top_over_its_two_ends_eV": {"r²SCAN": [1.42, 0.91]}, "top_over_the_lowest_form_eV": {"r²SCAN": 1.42}}], "lowest_route_in_any_direction": {"hops_in_a_repeat": 5, "repeat_A": 2.74, "highest_hop": 2, "migration_barrier_eV": {"r²SCAN": 1.42, "PBEsol": 1.29, "RPBE": 1.25}}}, {"defect": "Pt as an interstitial, or on a site beside an interstitial Mo atom", "not_calculated": "The learned potential put this defect's forms, and any routes that it found, over 1 eV above another's."}], "at_the_boundary": [{"defect": "Pt on a site", "searched": {"PET-MAD": {"starts": 28, "forms": 13}, "r²SCAN": {"forms": 2}}, "forms": [{"form": "A", "Pt": {"height_A": 0.08, "neighbours_A": {"Mo": [2.56, 2.6, 2.69, 2.69, 2.7, 2.7, 2.75, 2.91, 2.93, 2.97, 2.97]}, "next_atom_beyond_those_A": 4.19, "Voronoi_volume_A3": 15.2, "from_the_nearest_Mo_site_A": 0.02, "Bader_charge_e": -1.55}, "over_the_lowest_form_eV": {"r²SCAN": 0.0}}, {"form": "B", "Pt": {"height_A": 0.13, "neighbours_A": {"Mo": [2.57, 2.59, 2.69, 2.69, 2.7, 2.7, 2.75, 2.9, 2.94, 2.96, 2.96]}, "next_atom_beyond_those_A": 4.19, "Voronoi_volume_A3": 15.2, "from_the_nearest_Mo_site_A": 0.05, "Bader_charge_e": -1.55}, "over_the_lowest_form_eV": {"r²SCAN": 0.02}}], "lowest_form_over_the_lowest_state_of_Pt_here_eV": {"r²SCAN": 0.0, "PBEsol": 0.0, "RPBE": 0.0}}, {"defect": "Pt in place of Mo, with one Mo vacancy", "searched": {"PET-MAD": {"starts": 284, "forms": 272, "paths": 489}, "r²SCAN": {"forms": 25, "paths": 12, "further_tops_looked_at": 15}}, "forms": [{"form": "A", "Pt": {"height_A": 0.08, "neighbours_A": {"Mo": [2.6, 2.61, 2.68, 2.68, 2.69, 2.69, 2.76, 2.88, 2.89, 2.94, 2.94]}, "next_atom_beyond_those_A": 4.19, "Voronoi_volume_A3": 15.1, "from_the_nearest_Mo_site_A": 0.03, "Bader_charge_e": -1.54}, "emptiest_Mo_site_before_it_was_emptied": {"height_A": 1.26, "neighbours_A": {"Mo": [2.64, 2.64, 2.67, 2.67, 2.67, 2.67, 2.73, 3.07, 3.14, 3.19, 3.19, 3.38, 3.38]}, "next_atom_beyond_those_A": 4.15, "Voronoi_volume_A3": 16.3}, "nearest_atom_to_that_site_now_A": 1.53, "Pt_to_that_A": 6.22, "host_atoms_well_off_their_sites": 1, "over_the_lowest_form_eV": {"r²SCAN": 0.0}}, {"form": "B", "Pt": {"height_A": 0.0, "neighbours_A": {"Mo": [2.51, 2.59, 2.64, 2.69, 2.72, 2.74, 2.82, 2.94, 2.98, 3.04, 3.09]}, "next_atom_beyond_those_A": 4.01, "Voronoi_volume_A3": 15.8, "from_the_nearest_Mo_site_A": 0.13, "Bader_charge_e": -1.47}, "emptiest_Mo_site_before_it_was_emptied": {"height_A": 1.94, "neighbours_A": {"Mo": [2.55, 2.64, 2.66, 2.7, 2.7, 2.79, 3.1, 3.1, 3.13, 3.19, 3.19, 3.21, 3.21]}, "next_atom_beyond_those_A": 4.03, "Voronoi_volume_A3": 16.7}, "nearest_atom_to_that_site_now_A": 1.55, "Pt_to_that_A": 4.25, "host_atoms_well_off_their_sites": 1, "over_the_lowest_form_eV": {"r²SCAN": 0.05}}, {"form": "C", "Pt": {"height_A": 0.21, "neighbours_A": {"Mo": [2.53, 2.59, 2.63, 2.68, 2.72, 2.75, 2.8, 2.96, 3.0, 3.02, 3.09]}, "next_atom_beyond_those_A": 4.01, "Voronoi_volume_A3": 15.8, "from_the_nearest_Mo_site_A": 0.17, "Bader_charge_e": -1.47}, "emptiest_Mo_site_before_it_was_emptied": {"height_A": 1.47, "neighbours_A": {"Mo": [2.63, 2.64, 2.67, 2.67, 2.68, 2.68, 2.73, 2.85, 3.07, 3.17, 3.17, 3.29, 3.29]}, "next_atom_beyond_those_A": 4.32, "Voronoi_volume_A3": 15.7}, "nearest_atom_to_that_site_now_A": 1.48, "Pt_to_that_A": 2.51, "host_atoms_well_off_their_sites": 1, "over_the_lowest_form_eV": {"r²SCAN": 0.08}}, {"form": "D", "Pt": {"height_A": 1.45, "neighbours_A": {"Mo": [2.59, 2.61, 2.64, 2.71, 2.73, 2.78, 2.86, 2.9, 3.05, 3.11, 3.29]}, "next_atom_beyond_those_A": 3.68, "Voronoi_volume_A3": 16.7, "from_the_nearest_Mo_site_A": 0.14, "Bader_charge_e": -1.4}, "emptiest_Mo_site_before_it_was_emptied": {"height_A": 0.08, "neighbours_A": {"Mo": [2.55, 2.6, 2.64, 2.67, 2.67, 2.67, 2.67, 2.96, 2.97, 3.07, 3.07]}, "next_atom_beyond_those_A": 4.21, "Voronoi_volume_A3": 15.1}, "nearest_atom_to_that_site_now_A": 2.27, "Pt_to_that_A": 2.56, "over_the_lowest_form_eV": {"r²SCAN": 0.13}}, {"form": "E", "Pt": {"height_A": 1.41, "neighbours_A": {"Mo": [2.62, 2.73, 2.73, 2.83, 2.83, 2.85, 2.85, 2.99, 2.99]}, "next_atom_beyond_those_A": 3.38, "Voronoi_volume_A3": 18.4, "from_the_nearest_Mo_site_A": 1.21, "Bader_charge_e": -1.2}, "emptiest_Mo_site_before_it_was_emptied": {"height_A": 2.09, "neighbours_A": {"Mo": [2.6, 2.64, 2.72, 2.73, 2.73, 2.8, 2.89, 2.89, 3.12, 3.12, 3.16, 3.17, 3.17]}, "next_atom_beyond_those_A": 4.03, "Voronoi_volume_A3": 16.2}, "nearest_atom_to_that_site_now_A": 1.51, "Pt_to_that_A": 1.51, "over_the_lowest_form_eV": {"r²SCAN": 0.2}}, {"form": "F", "Pt": {"height_A": 0.17, "neighbours_A": {"Mo": [2.56, 2.59, 2.6, 2.69, 2.72, 2.72, 2.79, 2.94, 2.95, 3.03]}, "next_atom_beyond_those_A": 4.05, "Voronoi_volume_A3": 16.3, "from_the_nearest_Mo_site_A": 0.1, "Bader_charge_e": -1.48}, "emptiest_Mo_site_before_it_was_emptied": {"height_A": 1.47, "neighbours_A": {"Mo": [2.63, 2.64, 2.67, 2.67, 2.68, 2.68, 2.73, 2.85, 3.07, 3.17, 3.17, 3.29, 3.29]}, "next_atom_beyond_those_A": 4.32, "Voronoi_volume_A3": 15.7}, "nearest_atom_to_that_site_now_A": 2.43, "Pt_to_that_A": 2.59, "over_the_lowest_form_eV": {"r²SCAN": 0.29}}, {"form": "G", "Pt": {"height_A": 1.57, "neighbours_A": {"Mo": [2.54, 2.63, 2.65, 2.68, 2.71, 2.72, 2.73, 2.95, 2.97, 3.01]}, "next_atom_beyond_those_A": 3.62, "Voronoi_volume_A3": 16.1, "from_the_nearest_Mo_site_A": 0.15, "Bader_charge_e": -1.43}, "emptiest_Mo_site_before_it_was_emptied": {"height_A": 1.47, "neighbours_A": {"Mo": [2.63, 2.64, 2.67, 2.67, 2.68, 2.68, 2.73, 2.85, 3.07, 3.17, 3.17, 3.29, 3.29]}, "next_atom_beyond_those_A": 4.32, "Voronoi_volume_A3": 15.7}, "nearest_atom_to_that_site_now_A": 1.65, "Pt_to_that_A": 5.14, "host_atoms_well_off_their_sites": 1, "over_the_lowest_form_eV": {"r²SCAN": 0.29}}, {"form": "H", "Pt": {"height_A": 1.57, "neighbours_A": {"Mo": [2.53, 2.65, 2.65, 2.71, 2.71, 2.76, 2.82, 2.83, 2.93, 2.93, 2.98]}, "next_atom_beyond_those_A": 3.79, "Voronoi_volume_A3": 15.4, "from_the_nearest_Mo_site_A": 0.33, "Bader_charge_e": -1.44}, "emptiest_Mo_site_before_it_was_emptied": {"height_A": 0.08, "neighbours_A": {"Mo": [2.55, 2.6, 2.64, 2.67, 2.67, 2.67, 2.67, 2.96, 2.97, 3.07, 3.07]}, "next_atom_beyond_those_A": 4.21, "Voronoi_volume_A3": 15.1}, "nearest_atom_to_that_site_now_A": 2.22, "Pt_to_that_A": 4.77, "over_the_lowest_form_eV": {"r²SCAN": 0.57}}, {"form": "I", "Pt": {"height_A": 2.05, "neighbours_A": {"Mo": [2.64, 2.68, 2.74, 2.83, 2.83, 2.87, 3.01, 3.01, 3.08, 3.08, 3.11, 3.11, 3.16]}, "next_atom_beyond_those_A": 3.96, "Voronoi_volume_A3": 17.2, "from_the_nearest_Mo_site_A": 0.05, "Bader_charge_e": -1.29}, "emptiest_Mo_site_before_it_was_emptied": {"height_A": 1.47, "neighbours_A": {"Mo": [2.63, 2.64, 2.67, 2.67, 2.68, 2.68, 2.73, 2.85, 3.07, 3.17, 3.17, 3.29, 3.29]}, "next_atom_beyond_those_A": 4.32, "Voronoi_volume_A3": 15.7}, "nearest_atom_to_that_site_now_A": 1.75, "Pt_to_that_A": 5.16, "host_atoms_well_off_their_sites": 1, "over_the_lowest_form_eV": {"r²SCAN": 0.69}}, {"form": "J", "Pt": {"height_A": 2.13, "neighbours_A": {"Mo": [2.6, 2.69, 2.7, 2.73, 2.77, 2.88, 2.97, 3.02, 3.1, 3.15, 3.16, 3.21, 3.22]}, "next_atom_beyond_those_A": 4.05, "Voronoi_volume_A3": 17.0, "from_the_nearest_Mo_site_A": 0.06, "Bader_charge_e": -1.31}, "emptiest_Mo_site_before_it_was_emptied": {"height_A": 0.08, "neighbours_A": {"Mo": [2.55, 2.6, 2.64, 2.67, 2.67, 2.67, 2.67, 2.96, 2.97, 3.07, 3.07]}, "next_atom_beyond_those_A": 4.21, "Voronoi_volume_A3": 15.1}, "nearest_atom_to_that_site_now_A": 2.19, "Pt_to_that_A": 4.3, "over_the_lowest_form_eV": {"r²SCAN": 0.87}}], "lowest_form_over_the_lowest_state_of_Pt_here_eV": {"r²SCAN": 1.55, "PBEsol": 1.51, "RPBE": 1.44}, "main_hops": [{"hop": 1, "between_forms": ["D", "F"], "atoms_that_move_A": [["Pt", 2.48]], "Pt_at_the_top": {"height_A": 0.73, "neighbours_A": {"Mo": [2.48, 2.55, 2.59, 2.77, 2.81, 3.02, 3.08, 3.11]}, "next_atom_beyond_those_A": 3.2, "Voronoi_volume_A3": 17.8, "Bader_charge_e": -1.3}, "top_over_its_two_ends_eV": {"r²SCAN": [1.1, 0.95]}, "top_over_the_lowest_form_eV": {"r²SCAN": 1.24}}, {"hop": 2, "between_forms": ["one that isn't listed", "one that isn't listed"], "atoms_that_move_A": [["Mo", 2.31]], "Mo_at_the_top": {"height_A": 0.86, "neighbours_A": {"Mo": [2.4, 2.47, 2.66, 2.75, 2.78, 2.94]}, "next_atom_beyond_those_A": 3.15, "Voronoi_volume_A3": 17.9, "Bader_charge_e": -0.09}, "top_over_the_lowest_form_eV": {"r²SCAN": 1.32}}, {"hop": 3, "between_forms": ["H", "G"], "atoms_that_move_A": [["Mo", 2.31], ["Mo", 1.19]], "Mo_at_the_top": {"height_A": 0.88, "neighbours_A": {"Mo": [2.44, 2.45, 2.58, 2.74, 2.8, 3.04, 3.04]}, "next_atom_beyond_those_A": 3.18, "Voronoi_volume_A3": 17.5, "Bader_charge_e": -0.12}, "top_over_its_two_ends_eV": {"r²SCAN": [0.76, 1.04]}, "top_over_the_lowest_form_eV": {"r²SCAN": 1.33}}, {"hop": 4, "between_forms": ["J", "E"], "atoms_that_move_A": [["Mo", 2.27], ["Pt", 1.5]], "Pt_at_the_top": {"height_A": 1.92, "neighbours_A": {"Mo": [2.64, 2.67, 2.76, 2.85, 2.86, 2.89, 2.93, 2.94, 3.17, 3.23]}, "next_atom_beyond_those_A": 3.33, "Voronoi_volume_A3": 18.2, "Bader_charge_e": -1.17}, "top_over_its_two_ends_eV": {"r²SCAN": [0.68, 1.35]}, "top_over_the_lowest_form_eV": {"r²SCAN": 1.55}}, {"hop": 5, "between_forms": ["I", "one that isn't listed"], "atoms_that_move_A": [["Mo", 1.24], ["Mo", 1.13]], "Mo_at_the_top": {"height_A": 1.47, "neighbours_A": {"Mo": [2.65, 2.66, 2.73, 2.73, 2.75, 2.83, 2.95, 3.14, 3.26, 3.27, 3.28, 3.39, 3.43, 3.44]}, "next_atom_beyond_those_A": 3.92, "Voronoi_volume_A3": 18.0, "Bader_charge_e": 0.05}, "top": "Its higher end, as no barrier was found between the two.", "top_over_the_lowest_form_eV": {"r²SCAN": 1.62}}, {"hop": 6, "between_forms": ["one that isn't listed", "one that isn't listed"], "atoms_that_move_A": [["Mo", 1.11]], "Mo_at_the_top": {"height_A": 3.11, "neighbours_A": {"Mo": [2.57, 2.6, 2.65, 2.8, 2.87, 2.98, 3.09, 3.13], "Pt": [2.77]}, "next_atom_beyond_those_A": 3.28, "Voronoi_volume_A3": 17.7, "Bader_charge_e": 0.24}, "top_over_the_lowest_form_eV": {"r²SCAN": 1.67}}, {"hop": 7, "between_forms": ["J", "I"], "atoms_that_move_A": [["Mo", 2.31], ["Mo", 1.19]], "Mo_at_the_top": {"height_A": 0.85, "neighbours_A": {"Mo": [2.4, 2.47, 2.6, 2.7, 2.86, 2.98]}, "next_atom_beyond_those_A": 3.11, "Voronoi_volume_A3": 17.5, "Bader_charge_e": -0.13}, "top_over_its_two_ends_eV": {"r²SCAN": [0.9, 1.08]}, "top_over_the_lowest_form_eV": {"r²SCAN": 1.77}}], "lowest_route_along_[1-10]": {"hops_in_a_repeat": 14, "repeat_A": {"[1-10]": 4.46, "[22-1]": 0.0}, "highest_hop": 3, "migration_barrier_eV": {"r²SCAN": 1.33, "PBEsol": 1.26, "RPBE": 1.23}}, "lowest_route_along_[22-1]": {"hops_in_a_repeat": 22, "repeat_A": {"[1-10]": 2.23, "[22-1]": 4.73}, "highest_hop": 7, "migration_barrier_eV": {"r²SCAN": 1.77, "PBEsol": 1.67, "RPBE": 1.62}}}, {"defect": "Pt as an interstitial, or on a site beside an interstitial Mo atom", "searched": {"PET-MAD": {"starts": 192, "forms": 120, "paths": 1371}, "r²SCAN": {"forms": 17, "paths": 15, "further_tops_looked_at": 93}}, "forms": [{"form": "A", "Pt": {"height_A": 0.1, "neighbours_A": {"Mo": [2.41, 2.54, 2.56, 2.61, 2.61, 2.62, 2.76]}, "next_atom_beyond_those_A": 3.3, "Voronoi_volume_A3": 15.8, "from_the_nearest_Mo_site_A": 1.32, "Bader_charge_e": -1.26}, "host_atoms_well_off_their_sites": 1, "over_the_lowest_form_eV": {"r²SCAN": 0.0}}, {"form": "B", "Pt": {"height_A": 0.1, "neighbours_A": {"Mo": [2.41, 2.55, 2.55, 2.61, 2.62, 2.63, 2.76]}, "next_atom_beyond_those_A": 3.31, "Voronoi_volume_A3": 15.8, "from_the_nearest_Mo_site_A": 1.31, "Bader_charge_e": -1.26}, "host_atoms_well_off_their_sites": 1, "over_the_lowest_form_eV": {"r²SCAN": 0.02}}, {"form": "C", "Pt": {"height_A": 0.1, "neighbours_A": {"Mo": [2.4, 2.55, 2.55, 2.61, 2.61, 2.62, 2.76]}, "next_atom_beyond_those_A": 3.3, "Voronoi_volume_A3": 15.8, "from_the_nearest_Mo_site_A": 1.31, "Bader_charge_e": -1.26}, "host_atoms_well_off_their_sites": 1, "over_the_lowest_form_eV": {"r²SCAN": 0.03}}, {"form": "D", "Pt": {"height_A": 1.53, "neighbours_A": {"Mo": [2.63, 2.68, 2.68, 2.75, 2.77, 2.77, 2.79, 2.94, 2.94, 3.0, 3.01]}, "next_atom_beyond_those_A": 3.6, "Voronoi_volume_A3": 16.4, "from_the_nearest_Mo_site_A": 0.12, "Bader_charge_e": -1.39}, "Mo_atom_farthest_off_a_site": {"height_A": 0.66, "neighbours_A": {"Mo": [2.35, 2.48, 2.56, 2.66, 2.66, 2.83, 2.94, 2.94, 2.95, 3.11, 3.11]}, "next_atom_beyond_those_A": 3.72, "Voronoi_volume_A3": 15.1, "from_the_nearest_Mo_site_A": 1.58}, "Pt_to_that_A": 4.77, "host_atoms_well_off_their_sites": 2, "over_the_lowest_form_eV": {"r²SCAN": 1.21}}, {"form": "E", "Pt": {"height_A": 1.29, "neighbours_A": {"Mo": [2.34, 2.5, 2.61, 2.61, 2.68, 2.71, 2.86]}, "next_atom_beyond_those_A": 3.06, "Voronoi_volume_A3": 15.4, "from_the_nearest_Mo_site_A": 0.98, "Bader_charge_e": -1.3}, "Mo_atom_farthest_off_a_site": {"height_A": 1.05, "neighbours_A": {"Pt": [2.34], "Mo": [2.44, 2.55, 2.55, 2.7, 2.76, 2.78]}, "next_atom_beyond_those_A": 3.07, "Voronoi_volume_A3": 15.2, "from_the_nearest_Mo_site_A": 1.36}, "Pt_to_that_A": 2.34, "host_atoms_well_off_their_sites": 1, "over_the_lowest_form_eV": {"r²SCAN": 1.26}}, {"form": "F", "Pt": {"height_A": 1.28, "neighbours_A": {"Mo": [2.35, 2.49, 2.59, 2.59, 2.7, 2.71, 2.81]}, "next_atom_beyond_those_A": 3.04, "Voronoi_volume_A3": 15.4, "from_the_nearest_Mo_site_A": 0.97, "Bader_charge_e": -1.32}, "Mo_atom_farthest_off_a_site": {"height_A": 1.07, "neighbours_A": {"Pt": [2.35], "Mo": [2.45, 2.55, 2.55, 2.7, 2.74, 2.85]}, "next_atom_beyond_those_A": 3.1, "Voronoi_volume_A3": 15.3, "from_the_nearest_Mo_site_A": 1.38}, "Pt_to_that_A": 2.35, "host_atoms_well_off_their_sites": 1, "over_the_lowest_form_eV": {"r²SCAN": 1.28}}, {"form": "G", "Pt": {"height_A": 1.54, "neighbours_A": {"Mo": [2.63, 2.72, 2.72, 2.74, 2.75, 2.75, 2.79, 2.87, 2.88, 2.92, 3.06]}, "next_atom_beyond_those_A": 3.77, "Voronoi_volume_A3": 16.3, "from_the_nearest_Mo_site_A": 0.24, "Bader_charge_e": -1.43}, "Mo_atom_farthest_off_a_site": {"height_A": 0.96, "neighbours_A": {"Mo": [2.26, 2.49, 2.58, 2.59, 2.68, 2.74, 2.82]}, "next_atom_beyond_those_A": 3.1, "Voronoi_volume_A3": 15.2, "from_the_nearest_Mo_site_A": 1.27}, "Pt_to_that_A": 5.61, "host_atoms_well_off_their_sites": 2, "over_the_lowest_form_eV": {"r²SCAN": 1.42}}], "lowest_form_over_the_lowest_state_of_Pt_here_eV": {"r²SCAN": 0.9, "PBEsol": 0.89, "RPBE": 0.75}, "main_hops": [{"hop": 1, "between_forms": ["F", "A"], "atoms_that_move_A": [["Pt", 1.76], ["Mo", 1.62]], "Pt_at_the_top": {"height_A": 1.01, "neighbours_A": {"Mo": [2.35, 2.45, 2.61, 2.72, 2.78, 2.84, 2.85, 2.89]}, "next_atom_beyond_those_A": 3.03, "Voronoi_volume_A3": 15.8, "Bader_charge_e": -1.29}, "top_over_its_two_ends_eV": {"r²SCAN": [0.26, 1.54]}, "top_over_the_lowest_form_eV": {"r²SCAN": 1.54}}, {"hop": 2, "between_forms": ["E", "B"], "atoms_that_move_A": [["Pt", 1.76], ["Mo", 1.63]], "Pt_at_the_top": {"height_A": 1.02, "neighbours_A": {"Mo": [2.35, 2.45, 2.61, 2.71, 2.79, 2.85, 2.86, 2.87]}, "next_atom_beyond_those_A": 3.04, "Voronoi_volume_A3": 15.8, "Bader_charge_e": -1.28}, "top_over_its_two_ends_eV": {"r²SCAN": [0.38, 1.62]}, "top_over_the_lowest_form_eV": {"r²SCAN": 1.64}}, {"hop": 3, "between_forms": ["G", "D"], "atoms_that_move_A": [["Mo", 1.43], ["Mo", 1.35]], "Mo_at_the_top": {"height_A": 1.24, "neighbours_A": {"Mo": [2.38, 2.6, 2.66, 2.66, 2.71, 2.8, 2.8, 3.03, 3.03]}, "next_atom_beyond_those_A": 3.16, "Voronoi_volume_A3": 15.8, "Bader_charge_e": -0.12}, "top_over_its_two_ends_eV": {"r²SCAN": [0.5, 0.72]}, "top_over_the_lowest_form_eV": {"r²SCAN": 1.93}}], "lowest_route_along_[1-10]": {"hops_in_a_repeat": 6, "repeat_A": {"[1-10]": 4.46, "[22-1]": 0.0}, "highest_hop": 1, "migration_barrier_eV": {"r²SCAN": 1.54, "PBEsol": 1.52, "RPBE": 1.5}}, "lowest_route_along_[22-1]": {"hops_in_a_repeat": 10, "repeat_A": {"[1-10]": 2.23, "[22-1]": 4.73}, "highest_hop": 3, "migration_barrier_eV": {"r²SCAN": 1.93, "PBEsol": 1.84, "RPBE": 1.87}}}], "result": {"in the perfect crystal": {"carried_in_r²SCAN_by": "Pt in place of Mo, with one Mo vacancy", "activation_energy_eV": {"r²SCAN": 3.85, "PBEsol": 3.67, "RPBE": 3.43}}, "along [1-10]": {"carried_in_r²SCAN_by": "Pt as an interstitial, or on a site beside an interstitial Mo atom", "activation_energy_eV": {"r²SCAN": 2.44, "PBEsol": 2.4, "RPBE": 2.25}}, "along [22-1]": {"carried_in_r²SCAN_by": "Pt as an interstitial, or on a site beside an interstitial Mo atom", "activation_energy_eV": {"r²SCAN": 2.83, "PBEsol": 2.72, "RPBE": 2.61}}, "segregation_energy_eV_negative_if_bound": {"r²SCAN": -1.4, "PBEsol": -1.32, "RPBE": -1.26}, "easiest_top_over_the_lowest_state_in_the_perfect_crystal_eV": {"r²SCAN": 1.05, "PBEsol": 1.08, "RPBE": 0.99}, "easiest_direction_less_the_perfect_crystal_eV": {"r²SCAN": -1.41, "PBEsol": -1.27, "RPBE": -1.18}, "agreement": "The methods agree on the sign. In r²SCAN, PBEsol and RPBE the activation energy is lower along the boundary. They span 0.23 eV, or 16% of the largest.", "with_the_segregation_energy_counted": {"about": "That difference plus the segregation energy is the change in the activation energy of the flux of Pt, while it's dilute and in equilibrium with the perfect crystal. A strongly bound one soon fills its sites, and then gains less.", "easiest_direction_less_the_perfect_crystal_eV": {"r²SCAN": -2.8, "PBEsol": -2.59, "RPBE": -2.44}, "agreement": "The methods agree on the sign. In r²SCAN, PBEsol and RPBE that flux has a lower activation energy along the boundary. They span 0.36 eV, or 13% of the largest."}, "log10_rates": {"about": "The common logarithm of (kT/h) exp(−E/kT), per second, with that activation energy as E. The prefactor is assumed, and entropies and correlation are left out, so it may be off by a few powers of ten.", "at_100_C": {"easiest direction": {"r²SCAN": -20.1, "PBEsol": -19.5, "RPBE": -17.5, "spread": 2.6}, "perfect crystal": {"r²SCAN": -39.1, "PBEsol": -36.7, "RPBE": -33.4, "spread": 5.7}}, "at_400_C": {"easiest direction": {"r²SCAN": -5.1, "PBEsol": -4.8, "RPBE": -3.7, "spread": 1.4}, "perfect crystal": {"r²SCAN": -15.7, "PBEsol": -14.3, "RPBE": -12.5, "spread": 3.2}}}}, "structures": {"of": "Pt as an interstitial, or on a site beside an interstitial Mo atom, at the boundary, relaxed in r²SCAN", "cell_A": [[8.9117, 0.0, 0.0], [0.0, 9.4523, 0.0], [0.0, 0.0, 27.2938]], "boundary_at_z_A": 13.65, "symbols": "Mo Mo Mo Mo Mo Mo Mo Mo Mo Mo Mo Mo Mo Mo Mo Mo Mo Mo Mo Mo Mo Mo Mo Mo Mo Mo Mo Mo Mo Mo Mo Mo Mo Mo Mo Mo Mo Mo Mo Mo Mo Mo Mo Mo Mo Mo Mo Mo Mo Mo Mo Mo Mo Mo Mo Mo Mo Mo Mo Mo Mo Mo Mo Mo Mo Mo Mo Mo Mo Mo Mo Mo Mo Mo Mo Mo Mo Mo Mo Mo Mo Mo Mo Mo Mo Mo Mo Mo Mo Mo Mo Mo Mo Mo Mo Mo Mo Mo Mo Mo Mo Mo Mo Mo Mo Mo Mo Mo Mo Mo Mo Mo Mo Mo Mo Mo Mo Mo Mo Mo Mo Mo Mo Mo Mo Mo Mo Mo Mo Mo Mo Mo Mo Mo Mo Mo Mo Mo Mo Mo Mo Mo Mo Mo Pt", "lowest_form_A": [[1.11, 3.7, 0.08], [1.11, 1.07, 0.3], [-1.11, 3.19, 1.47], [3.34, 0.53, 25.36], [-1.11, 3.08, 26.03], [5.57, 3.7, 0.08], [5.57, 1.07, 0.3], [3.34, 3.19, 1.47], [7.8, 0.53, 25.36], [3.34, 3.08, 26.03], [3.34, 8.43, 0.08], [3.34, 5.8, 0.3], [1.11, 7.92, 1.47], [5.57, 5.26, 25.36], [1.11, 7.8, 26.03], [7.8, 8.43, 0.08], [7.8, 5.8, 0.3], [5.57, 7.92, 1.47], [10.03, 5.26, 25.36], [5.57, 7.8, 26.03], [3.34, 0.62, 2.08], [1.11, 2.65, 2.85], [1.11, 0.05, 3.54], [3.34, 2.12, 4.33], [1.11, 4.24, 5.02], [1.11, 1.61, 5.79], [-1.11, 3.72, 6.5], [3.34, 1.08, 7.28], [1.11, 3.18, 7.99], [1.11, 0.56, 8.76], [-1.11, 2.66, 9.45], [3.34, -0.0, 10.22], [1.12, 2.14, 10.99], [-1.19, 4.23, 11.54], [3.39, 1.52, 12.33], [1.11, 0.98, 13.73], [3.39, 1.49, 15.16], [-1.19, 4.17, 15.95], [1.12, 2.08, 16.5], [1.12, 4.67, 17.27], [-1.11, 2.59, 18.04], [1.11, 0.48, 18.71], [1.11, 3.1, 19.5], [3.34, 0.99, 20.21], [-1.11, 3.63, 21.0], [1.11, 1.52, 21.7], [1.11, 4.14, 22.45], [3.34, 2.02, 23.17], [-1.12, 4.68, 23.96], [1.11, 2.56, 24.66], [7.8, 0.62, 2.08], [5.57, 2.66, 2.84], [5.57, 0.06, 3.54], [7.8, 2.12, 4.33], [5.57, 4.25, 5.02], [5.57, 1.61, 5.78], [3.34, 3.72, 6.5], [7.8, 1.07, 7.28], [5.57, 3.18, 7.97], [5.57, 0.56, 8.73], [3.34, 2.65, 9.45], [7.8, -0.0, 10.22], [5.57, 2.12, 10.93], [3.46, 4.22, 11.58], [7.73, 1.5, 12.31], [5.58, 0.98, 13.72], [5.42, 3.62, 13.87], [7.74, 1.47, 15.16], [3.44, 4.16, 15.9], [5.58, 2.06, 16.55], [5.57, 4.68, 17.3], [3.34, 2.57, 18.05], [5.57, 0.47, 18.75], [5.57, 3.09, 19.51], [7.8, 0.99, 20.21], [3.34, 3.63, 21.0], [5.57, 1.52, 21.71], [5.57, 4.14, 22.46], [7.8, 2.02, 23.17], [3.34, 4.68, 23.95], [5.57, 2.56, 24.66], [5.57, 5.35, 2.07], [3.34, 7.38, 2.84], [3.34, 4.78, 3.54], [5.57, 6.85, 4.32], [3.34, 8.97, 5.03], [3.34, 6.34, 5.78], [1.12, 8.44, 6.5], [5.57, 5.81, 7.27], [3.34, 7.92, 7.99], [3.34, 5.29, 8.72], [1.11, 7.4, 9.46], [5.57, 4.76, 10.19], [3.33, 6.88, 10.96], [1.11, 8.88, 11.71], [5.58, 6.38, 12.34], [3.38, 5.86, 13.73], [3.35, 8.42, 14.01], [5.58, 6.31, 15.15], [1.12, 8.82, 15.75], [3.33, 6.8, 16.55], [3.34, 9.38, 17.25], [1.11, 7.32, 18.03], [3.34, 5.21, 18.77], [3.34, 7.83, 19.5], [5.57, 5.72, 20.22], [1.12, 8.36, 20.99], [3.34, 6.25, 21.71], [3.34, 8.87, 22.45], [5.57, 6.75, 23.17], [1.11, 9.41, 23.95], [3.34, 7.28, 24.66], [10.02, 5.35, 2.07], [7.8, 7.38, 2.84], [7.8, 4.78, 3.54], [10.02, 6.85, 4.33], [7.8, 8.97, 5.03], [7.8, 6.34, 5.78], [5.57, 8.45, 6.49], [10.03, 5.8, 7.29], [7.8, 7.91, 7.98], [7.8, 5.29, 8.71], [5.57, 7.4, 9.44], [10.03, 4.75, 10.24], [7.79, 6.87, 10.95], [5.56, 8.88, 11.65], [10.02, 6.33, 12.36], [7.7, 5.83, 13.74], [7.8, 8.38, 14.0], [10.01, 6.24, 15.14], [5.57, 8.82, 15.8], [7.8, 6.79, 16.56], [7.8, 9.38, 17.25], [5.57, 7.32, 18.05], [7.8, 5.21, 18.79], [7.8, 7.83, 19.5], [10.03, 5.72, 20.21], [5.57, 8.36, 21.0], [7.8, 6.25, 21.72], [7.8, 8.87, 22.45], [10.02, 6.75, 23.17], [5.57, 9.41, 23.95], [7.8, 7.28, 24.67], [2.24, 3.58, 13.72], [-0.16, 3.43, 13.74]], "top_of_the_easiest_route_A": [[1.11, 3.7, 0.08], [1.11, 1.07, 0.3], [-1.11, 3.19, 1.47], [3.34, 0.53, 25.36], [-1.11, 3.08, 26.03], [5.57, 3.7, 0.08], [5.57, 1.07, 0.3], [3.34, 3.19, 1.47], [7.8, 0.53, 25.36], [3.34, 3.08, 26.03], [3.34, 8.43, 0.08], [3.34, 5.8, 0.3], [1.11, 7.92, 1.47], [5.57, 5.26, 25.36], [1.11, 7.8, 26.03], [7.8, 8.43, 0.08], [7.8, 5.8, 0.3], [5.57, 7.92, 1.47], [10.03, 5.26, 25.36], [5.57, 7.8, 26.03], [3.32, 0.63, 2.08], [1.08, 2.66, 2.85], [1.07, 0.06, 3.54], [3.28, 2.13, 4.33], [1.05, 4.26, 5.02], [1.04, 1.63, 5.78], [-1.2, 3.74, 6.49], [3.24, 1.1, 7.29], [1.01, 3.21, 7.98], [1.01, 0.57, 8.73], [-1.26, 2.67, 9.4], [3.23, 0.05, 10.26], [0.96, 2.12, 10.9], [-1.54, 4.26, 11.48], [3.25, 1.66, 12.41], [1.13, 0.98, 13.74], [0.24, 3.74, 12.88], [3.48, 1.48, 15.19], [-0.98, 4.12, 15.78], [1.21, 1.95, 16.65], [1.25, 4.64, 17.27], [-0.99, 2.56, 18.04], [1.21, 0.42, 18.77], [1.21, 3.08, 19.51], [3.43, 0.97, 20.22], [-1.04, 3.62, 21.0], [1.18, 1.5, 21.71], [1.17, 4.13, 22.46], [3.38, 2.01, 23.17], [-1.09, 4.67, 23.95], [1.13, 2.55, 24.66], [7.77, 0.62, 2.08], [5.54, 2.66, 2.85], [5.53, 0.06, 3.54], [7.74, 2.13, 4.32], [5.5, 4.26, 5.02], [5.49, 1.63, 5.78], [3.25, 3.74, 6.5], [7.7, 1.09, 7.27], [5.45, 3.2, 7.97], [5.45, 0.58, 8.74], [3.2, 2.7, 9.47], [7.67, 0.03, 10.21], [5.41, 2.16, 10.96], [3.18, 4.2, 11.67], [7.68, 1.53, 12.32], [5.56, 1.02, 13.73], [5.76, 3.64, 13.99], [7.88, 1.54, 15.11], [3.74, 4.16, 15.97], [5.73, 2.02, 16.55], [5.76, 4.66, 17.3], [3.48, 2.56, 18.07], [5.67, 0.45, 18.74], [5.68, 3.08, 19.51], [7.88, 0.97, 20.22], [3.42, 3.62, 21.01], [5.64, 1.5, 21.71], [5.62, 4.13, 22.46], [7.84, 2.01, 23.17], [3.37, 4.67, 23.96], [5.59, 2.55, 24.67], [5.55, 5.35, 2.07], [3.31, 7.39, 2.85], [3.3, 4.79, 3.54], [5.51, 6.86, 4.32], [3.28, 8.98, 5.03], [3.26, 6.35, 5.79], [1.03, 8.46, 6.5], [5.47, 5.83, 7.27], [3.24, 7.93, 8.0], [3.21, 5.31, 8.74], [1.0, 7.42, 9.46], [5.35, 4.8, 10.18], [3.21, 6.91, 10.99], [1.03, 8.94, 11.69], [5.42, 6.39, 12.36], [3.36, 5.72, 13.76], [3.33, 8.34, 13.95], [5.66, 6.31, 15.12], [1.21, 8.82, 15.77], [3.47, 6.78, 16.56], [3.46, 9.36, 17.25], [1.22, 7.29, 18.03], [3.45, 5.19, 18.78], [3.43, 7.8, 19.51], [5.66, 5.7, 20.22], [1.19, 8.34, 21.0], [3.41, 6.24, 21.72], [3.39, 8.86, 22.46], [5.61, 6.74, 23.17], [1.14, 9.4, 23.95], [3.36, 7.28, 24.66], [10.0, 5.35, 2.07], [7.77, 7.39, 2.84], [7.76, 4.79, 3.54], [9.97, 6.86, 4.32], [7.73, 8.98, 5.03], [7.72, 6.36, 5.78], [5.48, 8.46, 6.5], [9.92, 5.83, 7.28], [7.69, 7.93, 7.99], [7.68, 5.32, 8.71], [5.44, 7.44, 9.46], [9.88, 4.79, 10.22], [7.67, 6.94, 10.95], [5.44, 8.94, 11.68], [9.93, 6.42, 12.38], [7.74, 5.83, 13.71], [7.87, 8.43, 14.05], [10.1, 6.26, 15.13], [5.68, 8.83, 15.78], [7.92, 6.78, 16.53], [7.9, 9.36, 17.25], [5.68, 7.3, 18.04], [7.92, 5.18, 18.75], [7.89, 7.8, 19.5], [10.11, 5.7, 20.21], [5.64, 8.34, 21.0], [7.86, 6.23, 21.71], [7.85, 8.85, 22.45], [10.07, 6.74, 23.17], [5.6, 9.4, 23.95], [7.82, 7.28, 24.66], [1.77, 3.53, 14.66]]}, "run_times": ["search for forms and paths on the learned potential PET-MAD, 44 runs (127 to 145 atoms): 2 to 3,586 s each on 8 vCPUs (AMD EPYC, AMD EPYC 9755, Intel Xeon).", "search for forms and paths on the learned potential PET-MAD, 3 runs (143 to 145 atoms): 103 to 6,471 s each on 16 vCPUs (AMD EPYC, AMD EPYC 9755, Intel Xeon).", "force constants on the learned potential PET-MAD, from which DFT's optimiser starts, 28 runs (143 to 145 atoms): 41 to 192 s each on 8 vCPUs (AMD EPYC, AMD EPYC 9755, Intel Xeon).", "r²SCAN relaxations of forms, paths and saddles in the DFT code, 46 runs (143 to 145 atoms): 24 to 201 s each on one H100.", "r²SCAN single point, with a search for lower electronic states, in the DFT code, 35 runs (127 to 145 atoms): 40 to 82 s each on one H100.", "PBEsol stresses of the perfect crystal, for its lattice, in the DFT code (1 atoms): 5 s on 16 vCPUs (AMD EPYC).", "PBEsol single point, with a search for lower electronic states, in the DFT code, 15 runs (127 to 145 atoms): 21 to 43 s each on one H100.", "RPBE stresses of the perfect crystal, for its lattice, in the DFT code (1 atoms): 4 s on 16 vCPUs (AMD EPYC).", "RPBE single point, with a search for lower electronic states, in the DFT code, 15 runs (127 to 145 atoms): 17 to 36 s each on one H100.", "r²SCAN relaxations of forms, paths and saddles in the DFT code, 7 runs (127 to 128 atoms): 286 to 1,535 s each on 16 vCPUs (AMD EPYC 9755, Intel Xeon 6975P-C, Intel Xeon Platinum 8259CL).", "r²SCAN single point, with a search for lower electronic states, in the DFT code (128 atoms): 310 s on 16 vCPUs (AMD EPYC).", "PBEsol single point, with a search for lower electronic states, in the DFT code (128 atoms): 200 s on 16 vCPUs (AMD EPYC).", "RPBE single point, with a search for lower electronic states, in the DFT code (128 atoms): 136 s on 16 vCPUs (AMD EPYC)."]}